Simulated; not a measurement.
{"formula": "Rb2Co2PaO6", "space_group": "Cm", "property": "magnetic ordering temperature, exchange couplings and magnons", "method": {"name": "r²SCAN+U (U = 2.3 eV on Co) fit to collinear orders' energies, with a classical Monte Carlo", "program": "The DFT code and UppASD 6.0.2", "known_error": "On oxides and fluorides with a U it was mostly too low, and came within a quarter of the measured ordering temperature for 7 of 9 in our first test but only 1 of 11 in a second, where it gave 0.1 to 2 times the measured one, and it was far too high for a ferromagnetic iodide."}, "notes": ["These values belong to the calculated collinear order, which may well not be the real one, and another order would have others.", "The couplings are from the energies of collinear orders, with the relaxed crystal held. 23 runs were made, in cells of up to 22 atoms. The k-meshes have 24 to 48 points.", "The Curie–Weiss temperature is much rougher than an ordering temperature, and can have the wrong sign where couplings compete.", "A coupling's neighbours are the number of such pairs that an atom of its first site has, on average.", "With a U the couplings and magnons may still be too strong. Classical spins order too low, which can hide that in the temperature.", "An element's sites are numbered as they come in the structure.", "The values leave out spin–orbit coupling.", "The remaining notes are on the crystal's structure and ground state.", "Few compounds of Pa have been made, so a missing competing phase is likelier than usual.", "In our tests on oxides, the gap in r²SCAN with a U missed measured ones by 0.5 eV on average, and was about as often too wide as too narrow.", "r²SCAN+U can choose the wrong magnetic order, or give one to a crystal that really has none.", "With a U, an order of the d orbitals can distort a crystal far more than it really does."], "caution": "Some of these results are doubtful; see the notes after them.", "structure": {"cell": {"a": 10.704, "b": 6.071, "c": 6.997, "beta": 121.76}, "sites": [["Rb", "2a", 0, 0, 0], ["Rb", "2a", 0.4309, 0, 0.2841], ["Co", "2a", 0.6219, 0, 0.8751], ["Co", "2a", 0.8046, 0, 0.4021], ["Pa", "2a", 0.2201, 0, 0.6515], ["O", "2a", 0.4536, 0, 0.8785], ["O", "2a", 0.9743, 0, 0.4142], ["O", "4b", 0.2125, 0.2463, 0.8559], ["O", "4b", 0.2276, 0.248, 0.4192]], "relaxed_in": "r²SCAN+U (U = 2.3 eV on Co)", "starting_structure": "a calculated one from the Alexandria database"}, "values": {"curie_temperature_K": null, "mean_field_temperature_K": 52, "curie_weiss_temperature_K": -98, "model_keeps_the_order": null, "magnon_bandwidth_meV": null, "mean_spins_with_what_they_induce_μB": {"Co1": 3.0, "Co2": 4.0}, "chief_couplings": [{"pair": "Co1–Co2", "distance_Å": 3.14, "neighbours": 1, "spins": "opposed", "J_meV": -2.53}, {"pair": "Co1–Co2", "distance_Å": 4.46, "neighbours": 2, "spins": "opposed", "J_meV": -5.34}, {"pair": "Co1–Co2", "distance_Å": 4.65, "neighbours": 1, "spins": "opposed", "J_meV": -5.72}, {"pair": "Co2–Co2", "distance_Å": 6.07, "neighbours": 2, "spins": "parallel", "J_meV": -1.94}, {"pair": "Co2–Co2", "distance_Å": 6.15, "neighbours": 4, "spins": "parallel", "J_meV": -1.65}, {"pair": "Co1–Co1", "distance_Å": 6.15, "neighbours": 4, "spins": "parallel", "J_meV": -0.37}]}, "ground_state": {"method": "r²SCAN+U", "program": "dft", "energy_above_hull_meV_per_atom": 110, "magnetic_order": "ferrimagnetic"}, "notes_on_the_results": {"notes": ["They are fitted to E = −Σ J e·e over pairs of unit vectors, so a positive J favours parallel spins. There are 7 couplings, out to 6.2 Å, which take in those of longer bonds. Of the couplings, 1 is too small to tell from none, and taken as none. The fit misses the energies by 0.24 meV per spin, where those energies span 19 meV per spin. So large a misfit could hide weak couplings that matter, so the results are rough.", "All of one atom's couplings add up to: Co1 +17.4, Co2 +8.47 meV. In such a sum each counts as positive where it favours this order. In the model, parallel spins lie 19 meV per spin above this order, with the structure held.", "Cooled in UppASD, the model ends in a spiral or canted state, 0.03 meV per spin below this order. That gain is 0.4% of the cooled state's energy. In that state the Co1–Co2 pairs at 4.46 Å that are opposed in this order have a mean cosine of −0.86, and the Co2–Co2 pairs at 6.07 Å that are parallel in this order have a mean cosine of +0.46. The gain is under twice what the fit misses its own energies by, so it doesn't show which state is really lower.", "In a classical Monte Carlo (UppASD) the cooled state orders at 19 K, against 52 K in mean field. Since that state isn't the collinear order that was calculated, only the mean-field figure, which is nearly the same for both, is given as a value. In a ferrimagnet the Curie–Weiss temperature describes only the susceptibility far above the transition, and says little about the transition itself.", "With the same couplings, quantum spins that all had one S would have mean-field and Curie–Weiss temperatures (S + 1)/S times as large as these classical ones. But the model's moments differ in size, and if the real spins do too, no such factor holds.", "The remaining notes are on the crystal's structure and ground state.", "The crystal's relaxation began in space group C2/m with 11 atoms in the primitive cell, and didn't keep that symmetry."]}, "run_times": {"this_property": ["r²SCAN+U single point, 6 runs (spin-polarised): from 84 s (11 atoms, 48 k-points) to 5.0 min (22 atoms, 24 k-points) on 4 vCPUs (Intel Xeon), summing to 21 min.", "r²SCAN+U single point, 17 runs (22 atoms, spin-polarised): from 43 s (30 k-points) to 1.7 min (24 k-points) on 16 vCPUs (Intel Xeon), summing to 21 min.", "UppASD, classical Heisenberg Monte Carlo temperature scan with the model's ground state (2 spins and 9 couplings per cell, supercells of some thousands of spins): 20 s on 16 vCPUs (Intel Xeon).", "Together these used 7.2 vCPU-hours."]}}